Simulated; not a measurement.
{"series": "Crystals in Fd-3m with 2 Ta and 4 X in the primitive cell: Hall coefficients", "what_changes": "the element X, and at times its site or the structure's type", "about": "These values are gathered from the members' own records, and the series may have further members that aren't given here. A pair of members is compared in the methods that have both. The methods disagree on it if two put it in opposite orders, each by more than any stated margin, and it's otherwise too close to tell if one is within that margin. Signs are counted likewise. A percentage is null where the mean size is within the margin. Agreement between methods doesn't show that they're right.", "quantities": [{"quantity": "the mean weak-field Hall coefficient at 295 K, for equal mean free paths, in 1e-10 m³/C", "methods_and_checks": ["Plane-wave PAW DFT, on perfect crystals at zero pressure, some of which may really be disordered, or stable only at another pressure or temperature. The main method is r²SCAN. Every method takes the main one's 0 K lattice. The transport is semiclassical, and the scattering isn't calculated: all states are assumed to have equal paths. The mean is a third of the Hall tensor's trace, and is negative for electrons. Our Hall coefficients missed their lab check, which was fixed beforehand for equal paths. In 15 nonmagnetic compounds at room temperature, two of them silicides and none an aluminide, the main method's differed from the measured ones by a median 59%, with one sign wrong, and 5 of 14 elements' signs were wrong too. For equal times the compounds' differed by 57%, with no sign wrong. With the phonons' own scattering they differed by 39%, with no sign wrong, in the 14 that gave a value. Most of the measurements are of films or were read off figures, and three doubtful ones were left out. Other studies of three of our worst misses, which we looked for only afterwards, differ from those used by up to tenfold and lie nearer to ours, so these figures may overstate our errors up to twofold."], "members": [{"member": "TaBe2 (Fd-3m)", "note": "In HSE06 the program warned of a possible lower state, with a gap or unpaired spins, though true metals can get that warning too. None was searched for. The mean Hall coefficient's sign depends on the scattering: r²SCAN's for equal paths is the opposite of that for equal times, and so may be wrong. In r²SCAN its bands' parts of the mean Hall coefficient for equal paths nearly cancel, so unequal scattering could change even its sign.", "r²SCAN": -0.386, "PBEsol": -0.357, "LAK": -0.326, "HSE06": -1.13, "r²SCAN with spin–orbit coupling": -1.14}, {"member": "TaV2 (Fd-3m)", "note": "In HSE06 the program warned of a possible lower state, with a gap or unpaired spins, though true metals can get that warning too. None was searched for.", "r²SCAN": 3.02, "PBEsol": 2.69, "LAK": 2.95, "HSE06": 3.77, "r²SCAN with spin–orbit coupling": 2.06}, {"member": "TaCr2 (Fd-3m)", "note": "In HSE06 the program warned of a possible lower state, with a gap or unpaired spins, though true metals can get that warning too. None was searched for.", "r²SCAN": 0.887, "PBEsol": 0.905, "LAK": 0.777, "HSE06": 0.785, "r²SCAN with spin–orbit coupling": 0.92}], "agreement": {"margin": 0.05, "all methods": {"on_each_member's_sign": {"agree": 3, "disagree": 0}, "on_each_pair's_order": {"agree": 3, "disagree": 0}}, "PBEsol against r²SCAN": {"on_each_member's_sign": {"agree": 3, "disagree": 0}, "on_each_pair's_order": {"agree": 3, "disagree": 0}, "mean_difference": -0.0943, "mean_absolute_difference_as_percent_of_the_mean_size": 8.8, "mean_absolute_difference_in_changes_between_members_as_percent_of_their_mean_size": 10.5}, "LAK against r²SCAN": {"on_each_member's_sign": {"agree": 3, "disagree": 0}, "on_each_pair's_order": {"agree": 3, "disagree": 0}, "mean_difference": -0.04, "mean_absolute_difference_as_percent_of_the_mean_size": 5.6, "mean_absolute_difference_in_changes_between_members_as_percent_of_their_mean_size": 5.0}, "HSE06 against r²SCAN": {"on_each_member's_sign": {"agree": 3, "disagree": 0}, "on_each_pair's_order": {"agree": 3, "disagree": 0}, "mean_difference": -0.032, "mean_absolute_difference_as_percent_of_the_mean_size": 37.2, "mean_absolute_difference_in_changes_between_members_as_percent_of_their_mean_size": 43.9}, "r²SCAN with spin–orbit coupling against r²SCAN": {"on_each_member's_sign": {"agree": 3, "disagree": 0}, "on_each_pair's_order": {"agree": 3, "disagree": 0}, "mean_difference": -0.56, "mean_absolute_difference_as_percent_of_the_mean_size": 40.7, "mean_absolute_difference_in_changes_between_members_as_percent_of_their_mean_size": 29.2}}}, {"quantity": "the mean weak-field Hall coefficient at 295 K, for equal relaxation times, in 1e-10 m³/C", "methods_and_checks": ["Plane-wave PAW DFT, on perfect crystals at zero pressure, some of which may really be disordered, or stable only at another pressure or temperature. The main method is r²SCAN. Every method takes the main one's 0 K lattice. The transport is semiclassical, and the scattering isn't calculated: all states are assumed to have equal times. The mean is a third of the Hall tensor's trace, and is negative for electrons. Our Hall coefficients missed their lab check, which was fixed beforehand for equal paths. In 15 nonmagnetic compounds at room temperature, two of them silicides and none an aluminide, the main method's differed from the measured ones by a median 59%, with one sign wrong, and 5 of 14 elements' signs were wrong too. For equal times the compounds' differed by 57%, with no sign wrong. With the phonons' own scattering they differed by 39%, with no sign wrong, in the 14 that gave a value. Most of the measurements are of films or were read off figures, and three doubtful ones were left out. Other studies of three of our worst misses, which we looked for only afterwards, differ from those used by up to tenfold and lie nearer to ours, so these figures may overstate our errors up to twofold."], "members": [{"member": "TaBe2 (Fd-3m)", "note": "In HSE06 the program warned of a possible lower state, with a gap or unpaired spins, though true metals can get that warning too. None was searched for. The mean Hall coefficient's sign depends on the scattering: r²SCAN's for equal paths is the opposite of that for equal times, and so may be wrong. In r²SCAN its bands' parts of the mean Hall coefficient for equal paths nearly cancel, so unequal scattering could change even its sign.", "r²SCAN": 0.082, "PBEsol": -1.46, "LAK": 1.13, "HSE06": -0.001, "r²SCAN with spin–orbit coupling": -0.193}, {"member": "TaV2 (Fd-3m)", "note": "In HSE06 the program warned of a possible lower state, with a gap or unpaired spins, though true metals can get that warning too. None was searched for.", "r²SCAN": 3.05, "PBEsol": 2.61, "LAK": 2.74, "HSE06": 4.14, "r²SCAN with spin–orbit coupling": 3.4}, {"member": "TaCr2 (Fd-3m)", "note": "In HSE06 the program warned of a possible lower state, with a gap or unpaired spins, though true metals can get that warning too. None was searched for.", "r²SCAN": 2.52, "PBEsol": 2.51, "LAK": 2.43, "HSE06": 2.27, "r²SCAN with spin–orbit coupling": 2.74}], "agreement": {"margin": 0.05, "all methods": {"on_each_member's_sign": {"agree": 2, "disagree": 1}, "on_each_pair's_order": {"agree": 3, "disagree": 0}}, "PBEsol against r²SCAN": {"on_each_member's_sign": {"agree": 2, "disagree": 1}, "on_each_pair's_order": {"agree": 3, "disagree": 0}, "mean_difference": -0.664, "mean_absolute_difference_as_percent_of_the_mean_size": 35.2, "mean_absolute_difference_in_changes_between_members_as_percent_of_their_mean_size": 51.6}, "LAK against r²SCAN": {"on_each_member's_sign": {"agree": 3, "disagree": 0}, "on_each_pair's_order": {"agree": 3, "disagree": 0}, "mean_difference": 0.216, "mean_absolute_difference_as_percent_of_the_mean_size": 25.6, "mean_absolute_difference_in_changes_between_members_as_percent_of_their_mean_size": 45.8}, "HSE06 against r²SCAN": {"on_each_member's_sign": {"agree": 2, "disagree": 0, "too_close_to_tell": 1}, "on_each_pair's_order": {"agree": 3, "disagree": 0}, "mean_difference": 0.252, "mean_absolute_difference_as_percent_of_the_mean_size": 25.2, "mean_absolute_difference_in_changes_between_members_as_percent_of_their_mean_size": 45.1}, "r²SCAN with spin–orbit coupling against r²SCAN": {"on_each_member's_sign": {"agree": 2, "disagree": 1}, "on_each_pair's_order": {"agree": 3, "disagree": 0}, "mean_difference": 0.0983, "mean_absolute_difference_as_percent_of_the_mean_size": 15.0, "mean_absolute_difference_in_changes_between_members_as_percent_of_their_mean_size": 21.1}}}, {"quantity": "the transverse magnetoresistance at 295 K, in 10 T and for a path of 10 nm, in %", "methods_and_checks": ["Plane-wave PAW DFT, on perfect crystals at zero pressure, some of which may really be disordered, or stable only at another pressure or temperature. The main method is r²SCAN. Every method takes the main one's 0 K lattice. The transport is semiclassical, and the scattering isn't calculated: all states are assumed to have equal paths. It's a mean over three axes at right angles, and has no lab check."], "members": [{"member": "TaBe2 (Fd-3m)", "note": "In HSE06 the program warned of a possible lower state, with a gap or unpaired spins, though true metals can get that warning too. None was searched for.", "r²SCAN": 0.88, "PBEsol": 1.0, "LAK": 0.83, "HSE06": 0.86, "r²SCAN with spin–orbit coupling": 0.82}, {"member": "TaV2 (Fd-3m)", "note": "In HSE06 the program warned of a possible lower state, with a gap or unpaired spins, though true metals can get that warning too. None was searched for.", "r²SCAN": 2.9, "PBEsol": 2.3, "LAK": 3.9, "HSE06": 3.4, "r²SCAN with spin–orbit coupling": 1.5}, {"member": "TaCr2 (Fd-3m)", "note": "In HSE06 the program warned of a possible lower state, with a gap or unpaired spins, though true metals can get that warning too. None was searched for.", "r²SCAN": 0.36, "PBEsol": 0.46, "LAK": 0.27, "HSE06": 0.26, "r²SCAN with spin–orbit coupling": 0.34}], "agreement": {"margin": 0.01, "all methods": {"on_each_member's_sign": {"agree": 3, "disagree": 0}, "on_each_pair's_order": {"agree": 3, "disagree": 0}}, "PBEsol against r²SCAN": {"on_each_member's_sign": {"agree": 3, "disagree": 0}, "on_each_pair's_order": {"agree": 3, "disagree": 0}, "mean_difference": -0.127, "mean_absolute_difference_as_percent_of_the_mean_size": 19.8, "mean_absolute_difference_in_changes_between_members_as_percent_of_their_mean_size": 28.3}, "LAK against r²SCAN": {"on_each_member's_sign": {"agree": 3, "disagree": 0}, "on_each_pair's_order": {"agree": 3, "disagree": 0}, "mean_difference": 0.287, "mean_absolute_difference_as_percent_of_the_mean_size": 27.5, "mean_absolute_difference_in_changes_between_members_as_percent_of_their_mean_size": 42.9}, "HSE06 against r²SCAN": {"on_each_member's_sign": {"agree": 3, "disagree": 0}, "on_each_pair's_order": {"agree": 3, "disagree": 0}, "mean_difference": 0.127, "mean_absolute_difference_as_percent_of_the_mean_size": 15.0, "mean_absolute_difference_in_changes_between_members_as_percent_of_their_mean_size": 23.6}, "r²SCAN with spin–orbit coupling against r²SCAN": {"on_each_member's_sign": {"agree": 3, "disagree": 0}, "on_each_pair's_order": {"agree": 3, "disagree": 0}, "mean_difference": -0.493, "mean_absolute_difference_as_percent_of_the_mean_size": 35.7, "mean_absolute_difference_in_changes_between_members_as_percent_of_their_mean_size": 54.3}}}, {"quantity": "the mean weak-field Hall coefficient at 295 K, for the phonons' own scattering, in 1e-10 m³/C", "methods_and_checks": ["Plane-wave PAW DFT, on perfect crystals at zero pressure, some of which may really be disordered, or stable only at another pressure or temperature. The main method is r²SCAN. The linearised Boltzmann equation was solved at 295 K, at each functional's own 0 K lattice and without spin–orbit coupling, with harmonic phonons and their couplings from density-functional perturbation theory. It leaves out thermal expansion, anharmonicity, defects and all other scattering. The mean is a third of the Hall tensor's trace, and is negative for electrons. Our Hall coefficients missed their lab check, which was fixed beforehand for equal paths. In 15 nonmagnetic compounds at room temperature, two of them silicides and none an aluminide, the main method's differed from the measured ones by a median 59%, with one sign wrong, and 5 of 14 elements' signs were wrong too. For equal times the compounds' differed by 57%, with no sign wrong. With the phonons' own scattering they differed by 39%, with no sign wrong, in the 14 that gave a value. Most of the measurements are of films or were read off figures, and three doubtful ones were left out. Other studies of three of our worst misses, which we looked for only afterwards, differ from those used by up to tenfold and lie nearer to ours, so these figures may overstate our errors up to twofold."], "members": [{"member": "TaV2 (Fd-3m)", "note": "In HSE06 the program warned of a possible lower state, with a gap or unpaired spins, though true metals can get that warning too. None was searched for. In r²SCAN its mean free path is only a few atomic spacings, where the Boltzmann equation is unreliable.", "r²SCAN": 4.18}, {"member": "TaCr2 (Fd-3m)", "note": "In HSE06 the program warned of a possible lower state, with a gap or unpaired spins, though true metals can get that warning too. None was searched for.", "r²SCAN": 2.85}]}]}